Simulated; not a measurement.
{"step": "Al(N(CH3)2)3Cl* → Al(N(CH3)2)3* + Cl*", "face": "RuAl(110)", "about": "Part of a network of reactions for the thermal atomic layer deposition of RuAl on itself. The slab was cut from the crystal at rev-vdW-DF2's lattice (a = 2.993 Å), and is 6.3 Å thick, with its lowest 50% of atoms held and Al and Ru outermost. In rev-vdW-DF2 its surface energy is 42% above that of the lowest face that was tried, (100), at chemical potentials midway between those of the film's equilibria with its two neighbouring solids. In rev-vdW-DF2's tests of this slab with Cl, CO and an adatom, a finer k-mesh than the energies' moved an energy of adsorption by up to 0.007 eV (0.4%), a wider cell (where the site was the same) by 0.01 eV (0.6%), and more held layers by 0.05 eV (2.7%), where the percentages are of those energies' mean size. The clean slab has no moment in rev-vdW-DF2, but r²SCAN+rVV10 has a magnetic state that is 1 meV an atom lower, which isn't used.", "method": "Plane-wave PAW DFT in our DFT code. rev-vdW-DF2 made the structures and vibrations, from starts that learned potentials proposed, and r²SCAN+rVV10, optB88-vdW and RPBE are single points on those structures. optB88-vdW is close kin to rev-vdW-DF2, so their agreement shows little, and RPBE has no dispersion, so it binds large fragments too weakly. A star marks what is adsorbed. Each fragment is alone in its cell on a clean face, where a film that grows is crowded and rough. Energies are electronic, with no zero-point energy unless they say so. The slab is Al56Ru56, with its lowest 56 atoms held, in a cell of 1.77 nm² by 25 Å, with a dipole correction. Its k-mesh is 2×2 shifted for structures and 3×3 shifted for energies, which are extrapolated from a Gaussian smearing of 0.2 eV. Each energy had a search for lower electronic states. rev-vdW-DF2's also tested for a magnet, and the other methods have spin only where it found one. Wavenumbers are with the slab held still, so by the reduced mass the stretch of a bond to one of its atoms is too low, by up to about half where that atom is much the lighter. Reactants and products are each at their lowest found, and apart, from runs that aren't among those timed here. For a metal complex that any cycle doses, a whole silane, H2, O2, O3 and N2O, that is only among the forms in which it lands from the gas. Atoms count as bonded within 1.22 times the sum of their covalent radii plus 0.1 Å, and hollows of different stacking aren't told apart.", "search": "The learned potential PET-MAD began 18 scans and 40 guesses with the bonds half made, and refined the lowest, which it also tried at 24 other places. Another learned potential climbed from 32 copies of the lowest tops. DFT tried 2 of the lowest paths, and a lower one may exist. Moves between sites and conformers are taken to be faster than the step. One calculator jumped between all these structures, which is the likely cause of any warning on its trajectory's energy.", "known_errors": ["Against 15 barriers of small molecules on Ru, Rh, Ir and NiAl, derived from measurements (three are those of functionals that match molecular beams, one of them RPBE), the mean absolute error was 0.41 eV (46% of the mean size) in rev-vdW-DF2, 0.50 (55%) in r²SCAN+rVV10, 0.35 (39%) in optB88-vdW and 0.16 (18%) in RPBE. On average rev-vdW-DF2 put the 7 from the gas 0.56 eV (77%) too low, the 5 splittings on the surface 0.29 eV (31%) too low and the 3 recombinations 0.28 eV (22%) too high. In rev-vdW-DF2, 29 differences between them of over 0.2 eV (0.87 on average) were 58% off, and 86% had the right sign. So rev-vdW-DF2 missed our pass mark (0.2 eV and 25%, with differences under 50% off and 85% right in sign). RPBE met it. Trends between faces are barely tested. No measured case had a halogen, a precursor or a large ligand, or was on Mo or a silicide.", "In all 26 whole reactions that were checked against tabulated enthalpies (of metal halides, carbonyls and RuO₄), all four methods put the way from the gaseous precursor to the film too far uphill, by a mean 1.6 to 1.9 eV a molecule (47% to 57% of the mean size). Their spread doesn't show this error, and how it's shared among the steps is unknown.", "A random 162 steps were searched again on PET-MAD alone, about three times as hard and from another seed. In rev-vdW-DF2 its top was over 0.1 eV lower (about 14% of a typical barrier) in 24, and that much higher in 11. Only 10 of the lower ones were converged saddles that lead to the products, and those were at most 0.5 eV lower.", "As a test of the program alone, VASP made r²SCAN+rVV10 single points on the same structures for 1099 steps of smaller fragments without spin. Its barriers differed from our DFT code's by a mean 0.004 eV (0.6% of their mean size), and by at most 0.03."], "outcome": "The top is a saddle that was converged on DFT's forces, with a negative curvature along its mode. DFT relaxations from its two sides gave the structures before and after it. Those could stop at 0.05 eV/Å, so either may be a shelf and no true minimum.", "top_above_the_reactants_eV": {"rev-vdW-DF2": 0.47, "r²SCAN+rVV10": 0.52, "optB88-vdW": 0.49, "RPBE": 0.09, "range": "0.43 eV, 110% of their mean size (0.05 eV without RPBE)"}, "reaction_energy_eV": {"rev-vdW-DF2": -0.33, "r²SCAN+rVV10": -0.34, "optB88-vdW": -0.21, "RPBE": -0.43, "range": "0.22 eV, 67% of their mean size (0.13 eV without RPBE)", "signs": "agree"}, "rates": {"about": "By transition-state theory, at kT/h over the highest in free energy of the top and the two sides, with no tunnelling, diffusion or count of equivalent paths. Where two fragments meet, a constant is per site, and is to be multiplied by both coverages. The adsorbate's atoms vibrate harmonically on a rigid slab, with imaginary modes and those under 50 cm⁻¹ raised to that, which understates the entropy of what is loosely bound.", "°C": [200, 300, 400], "forward": {"rev-vdW-DF2_zero_point_change_to_the_top_eV": -0.01, "rev-vdW-DF2_prefactor_over_the_top_at_300_°C_per_s": "2.0e+13", "log10_rate_constant_per_s": {"rev-vdW-DF2": [8.3, 9.2, 9.9], "r²SCAN+rVV10": [7.8, 8.8, 9.5], "optB88-vdW": [8.1, 9.0, 9.7], "RPBE": [12.4, 12.6, 12.7], "range": [4.6, 3.8, 3.2], "range_without_RPBE": [0.5, 0.4, 0.4]}}, "backward": {"rev-vdW-DF2_zero_point_change_to_the_top_eV": 0.06, "rev-vdW-DF2_prefactor_over_the_top_at_300_°C_per_s": "1.4e+13", "log10_rate_constant_per_s": {"rev-vdW-DF2": [4.0, 5.6, 6.7], "r²SCAN+rVV10": [3.3, 5.0, 6.3], "optB88-vdW": [4.9, 6.4, 7.4], "RPBE": [6.9, 8.0, 8.8], "range": [3.6, 3.0, 2.5], "range_without_RPBE": [1.6, 1.4, 1.1]}}}, "in_rev-vdW-DF2": {"apart": {"Al(N(CH3)2)3Cl*": "Al to 1 Al and 2 Ru; N to 1 Ru (×2); N to 1 Al", "Al(N(CH3)2)3*": "Al to 1 Al and 2 Ru; N to 1 Ru (×2); H to 1 Ru", "Cl*": "Cl to 1 Al and 2 Ru"}, "along_the_path": {"before": {"eV_against_the_top_on_the_structures_mesh": -0.01, "parting_Al1–Cl29_Å": 2.38, "bonded": "N to 1 Ru (×2); Cl to 1 Al and 2 Ru"}, "top": {"eV_against_the_top_on_the_structures_mesh": 0.0, "parting_Al1–Cl29_Å": 2.57, "bonded": "Al to 1 Al and 2 Ru; N to 1 Ru (×2); Cl to 1 Al and 2 Ru"}, "after": {"eV_against_the_top_on_the_structures_mesh": -0.46, "parting_Al1–Cl29_Å": 4.56, "bonded": "Al to 1 Al and 2 Ru; N to 1 Ru (×2); Cl to 1 Al and 2 Ru"}}, "at_the_top": {"bonds_to_the_slab_Å": {"Al1–Al(s)": [3.09], "Al1–Ru(s)": [3.1, 3.15], "N6–Ru(s)": [2.2], "N24–Ru(s)": [2.25], "Cl29–Al(s)": [2.54], "Cl29–Ru(s)": [2.62, 2.63]}, "own_bonds_Å": {"Al1–N6": 1.92, "C2–N6": 1.48, "N6–C7": 1.48, "Al1–N15": 1.83, "C11–N15": 1.45, "N15–C16": 1.45, "Al1–N24": 1.92, "C20–N24": 1.48, "N24–C25": 1.48, "Al1–Cl29": 2.57}, "bader_charge_e": -0.49, "bader_charges_e": {"Al1": 2.37, "C2": 0.28, "N6": -1.27, "C7": 0.29, "C11": 0.35, "N15": -1.37, "C16": 0.36, "C20": 0.29, "N24": -1.28, "C25": 0.3, "Cl29": -0.74}, "work_function_eV": {"clean": 4.91, "with_it": 4.28}, "d_band_centre_of_the_bonded_atoms_when_clean_eV": -0.83, "largest_move_of_a_slab_atom_Å": 0.23, "wavenumbers_cm-1": "53i 39 58 70 78 94 108 118 140 159 167 178 205 214 217 224 238 245 252 258 290 308 333 339 347 377 380 389 465 487 532 594 597 887 890 967 990 995 1052 1059 1062 1078 1085 1090 1114 1119 1121 1141 1187 1189 1244 1370 1377 1391 1396 1399 1401 1408 1412 1420 1421 1428 1431 1433 1437 1443 1446 1453 1469 2795 2827 2834 2848 2863 2868 2874 2878 2919 2926 2926 2927 2978 2983 3014 3019 3028 3030", "structure_Å": "Al1 0.00 0.00 2.75; C2 -0.16 -2.79 3.03; H3 0.86 -2.90 2.64; H4 -0.69 -3.74 2.83; H5 -0.13 -2.63 4.13; N6 -0.87 -1.67 2.37; C7 -2.25 -1.70 2.92; H8 -2.83 -0.82 2.60; H9 -2.23 -1.74 4.02; H10 -2.78 -2.61 2.54; C11 -1.68 0.87 4.98; H12 -2.02 0.24 5.83; H13 -1.64 1.91 5.34; H14 -2.46 0.82 4.20; N15 -0.39 0.42 4.49; C16 0.57 0.46 5.58; H17 1.54 0.04 5.29; H18 0.74 1.49 5.95; H19 0.21 -0.14 6.44; C20 2.36 1.54 2.92; H21 2.52 1.53 4.01; H22 3.33 1.79 2.43; H23 1.64 2.34 2.68; N24 1.88 0.22 2.43; C25 2.81 -0.79 2.97; H26 2.79 -0.80 4.08; H27 2.57 -1.80 2.60; H28 3.84 -0.57 2.65; Cl29 -1.43 2.01 2.02; Al(s) -0.67 0.90 -0.13; Ru(s) -0.78 -1.64 0.17; Ru(s) 1.75 0.15 0.19; Ru(s) -3.14 1.90 0.02; Ru(s) -0.79 3.57 0.02"}}, "notes": ["Whatever has over nine atoms other than H is in a wider cell than the rest. Each energy is taken against its own cell's clean slab."], "run_times": ["a search for a fragment's poses with the learned potential PET-MAD (141 atoms): 1,082 s on 16 vCPUs (Intel Xeon).", "a search for a step's saddles with the learned potential PET-MAD (141 atoms): 2,913 s on 16 vCPUs (Intel Xeon).", "rev-vdW-DF2 search for a saddle and its ends in our DFT code, with the learned potential PET-MAD choosing the steps (141 atoms): 1,078 s on 16 vCPUs (AMD EPYC).", "rev-vdW-DF2 relaxation of a slab in our DFT code (112 atoms): 59 s on 16 vCPUs (Intel Xeon).", "rev-vdW-DF2 single point on a slab in our DFT code, with a search for lower electronic states, 3 runs (112 to 141 atoms): 43 to 1,091 s each on 16 vCPUs (AMD EPYC, Intel Xeon).", "r²SCAN+rVV10 single point on a slab in our DFT code, with a search for lower electronic states, 2 runs (112 to 141 atoms): 177 to 802 s each on 16 vCPUs (AMD EPYC, Intel Xeon).", "optB88-vdW single point on a slab in our DFT code, with a search for lower electronic states, 2 runs (112 to 141 atoms): 158 to 302 s each on 16 vCPUs (AMD EPYC, Intel Xeon).", "RPBE single point on a slab in our DFT code, with a search for lower electronic states, 2 runs (112 to 141 atoms): 69 to 190 s each on 16 vCPUs (AMD EPYC, Intel Xeon).", "searches for saddles and their ends with a learned potential, and not DFT (141 atoms): 19 s on one shared H100.", "rev-vdW-DF2 force constants of an adsorbate by finite differences in our DFT code, 5 runs (141 atoms): 897 to 3,095 s each on 16 vCPUs (AMD EPYC, Intel Xeon)."]}